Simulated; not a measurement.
{"title": "Selective deposition: MoCl₅ [molybdenum pentachloride] on a layer of the inhibitor SiMe₃(NMe₂) [(dimethylamino)trimethylsilane] on amorphous WO₃ with 4.1 OH per nm² (a model of tungsten's native oxide)", "layer": {"each_molecule_binds_by": "SiMe₃(NMe₂) + H* → SiC₃H₉* + C₂H₇N", "molecules_in_the_full_cell": 4, "molecules_per_nm2": 2.7, "note": "The layer is taken as given here, whether or not it would form and last at a process's temperature."}, "notation": "A star marks what is bound to the surface, and an inhibitor's group is written as its formula in square brackets.", "series": [{"series": "Selective deposition: MoCl₅ [molybdenum pentachloride] on a layer of SiMe₃(NMe₂) [(dimethylamino)trimethylsilane] on each surface", "what_changes": "the surface"}, {"series": "Selective deposition: each precursor on a layer of SiMe₃(NMe₂) [(dimethylamino)trimethylsilane] on amorphous WO₃ with 4.1 OH per nm² (a model of tungsten's native oxide)", "what_changes": "the precursor"}, {"series": "Selective deposition: MoCl₅ [molybdenum pentachloride] on a layer of each inhibitor on amorphous WO₃ with 4.1 OH per nm² (a model of tungsten's native oxide)", "what_changes": "the inhibitor"}], "method": {"slab": "The slab is a free film of fixed area, which a learned potential quenched from the melt, gave three split water molecules on top, and annealed. r²SCAN+rVV10 then relaxed it, and found no lower form in three anneals of 2 ps from 700 K. Its lower part is held, and its back is bare. Learned potentials proposed the layer's packing. For this record DFT relaxed all but the 41 held atoms of the slab's 153 (W₂₄Si₄C₁₂H₃₈O₇₅), in a periodic cell of 13.00 by 13.00 Å at 120° (1.46 nm²) that is 30 Å high. Those atoms and that height are the full layer's.", "dft": "Plane-wave PAW DFT, with a cutoff of 540 eV (around which the plane waves fade out), the Γ point alone, Gaussian smearing of 0.01 eV and a dipole correction. Each gas is one molecule in a box, at the same cutoff. Structures were converged on r²SCAN+rVV10's own forces, to 0.05 eV/Å, or at worst 0.1, unless a doubt says otherwise, by our optimiser, in which a learned potential only chooses the next point. Each energy is then a single point with a search for lower electronic states, magnetic ones included. The values in HSE06-D3(BJ), optB88-vdW and rev-vdW-DF2 are such single points on r²SCAN+rVV10's structures, and not those methods' own minima or saddles.", "search": "The structures were proposed by the potential PET-MAD (PET-MAD-S 1.6, learned from r²SCAN without spin), with D3(BJ) added. For binding, the whole precursor was dropped on the layer from up to 32 starts, and the lowest were briefly annealed with the layer. A reaction's own start counts as bound too, unless the potential's way in to it has a hump that would hinder it. A lower start behind such a hump is noted, or listed as a reaction if it binds by over 1.8 eV. Each search's energies count from the lowest, in DFT, of a few forms of the layer alone, among them any lower one that it had itself made. These reactions were searched, unless a note says otherwise: the sort that is fastest on the clean face and up to two others, at the roomiest places that the layer leaves, and the likeliest of a few sorts of attack on the inhibitor. For each, the precursor was lowered into the layer from up to 32 starts, held with its bonds half made, and annealed. The lowest structures were climbed to saddles, or scanned along those bonds. Where the top was low, the precursor was also drawn back out by stages, to look for a higher point on its way in. DFT then converged the best path's top and its products, but didn't follow the path between them. A saddle has a negative curvature in DFT along the reacting bonds, and may have soft unstable motions besides. Where none was reached, the top is a structure that springs held, without the springs' energy, which can lie above or below the true saddle. Where the way in has a top too, the values are for the one whose free energy at 500 K is estimated to be higher, and each rate takes whichever is higher by its own method and temperature. A second learned potential also annealed some of the best structures, and its structure is used where DFT found that clearly lower. A lower pose or path, or another reaction altogether, may exist.", "warnings": "The optimiser's points go through the program's interface for dynamics, which can warn of a trajectory's energy whenever the search jumps to an unrelated structure. A real change of electronic state at a given structure shows against its single point, and is then listed as a doubt.", "states": "All of these are r²SCAN+rVV10's, unless a key names another method. An atom's number is its place in the cell, and a bonded neighbour is any atom within about 1.3 times the sum of the covalent radii, which at a saddle can be a mere contact. Energies count from the surface before the step, with any arriving gas far away. Atoms' moments are Hirshfeld's. A slab's gap and edges are those of the whole thin slab at its k-points, surface states and underside included, so they aren't the material's own. The dipole is the whole cell's, and is positive where its positive end is on top. The room above a site is the mean distance to the inhibitors' nearest heavy atom from points 1.5, 3 and 4.5 Å above it, each counted up to 6 Å. Positions are those of the precursor and the atoms that hold it, with the vacuum along +z.", "rates": "Rates are by transition-state theory, from each named method's energies on r²SCAN+rVV10's structures, with a value for each temperature. The spread is the range of the methods' logarithms. rev-vdW-DF2 and optB88-vdW are close kin, so their agreement shows little. Gases are ideal, with their translation, rigid rotation, symmetry number and spin. Calculated vibrations are r²SCAN+rVV10's harmonic ones, of the whole molecule and of the surface's light atoms that it engages. A small imaginary one counts as real, and any under 50 cm⁻¹ is raised to that. Vibrations from the clean face are r²SCAN+rVV10's harmonic ones for the same sort of state without the inhibitor, so they leave out any entropy that crowding takes. Estimated vibrations come from a rule of ours, which turns a gas's rigid motions into soft vibrations and is fitted to calculated ones, so their prefactors are only typical ones. On 919 calculated states, most of them outside that fit, it misses the free energy's thermal part by 12% on average (about 13-fold in a rate at 280 °C), and by far more with bulky ligands, so it's shifted to match a like calculated state where there is one. Every site is taken to cover 0.2 nm², to match the calculated one, to ignore its neighbours and to trap each molecule that strikes it while it's empty. Desorption follows from that by detailed balance. “At once” marks a constant over kT/h, about 10¹³ s⁻¹, where this theory fails and no spread is given. A reaction's rate is how fast an unreacted site is converted for good, if that were its only reaction. A product can fall back until its by-product leaves, or until a further step uses it up, which is assumed to take a second. Only the time that a site spends unreacted is counted, so a rate can exceed that step's. The rate includes the wait for a molecule, so it can't exceed the collisions, and methods that all reach that limit may still differ on the barrier. Tunnelling, other conformers and a weakly bound molecule's free gliding are left out, so the spread isn't the whole error. These are single steps on an ideal face, and not rates of growth."}, "known_errors": ["This method's transition states missed our check against measurements: r²SCAN+rVV10 put 18 of 19, mostly of small molecules on silicon and metals, lower against the gas than experiments do, and was off by 0.38 eV on average (76% of their mean size, or 3.7 decades in a rate at 250 °C), and rev-vdW-DF2 by 0.30 eV (59%). A second check judged r²SCAN+rVV10's mean errors by pass marks that we fixed beforehand. Its measurements are mostly of small molecules, and its desorptions mostly of weakly bound ones, near 200 K. The 55 free-energy barriers to desorption from metals were 22% off, mostly too high, which passes, but is no better than guessing one value for all (rev-vdW-DF2 was 30% off, mostly too low, and misses). Without Au and Ag r²SCAN+rVV10's error is 32%, which would miss. The 31 on bare oxides and graphite were 18% off, which passes (rev-vdW-DF2 was 29% off, and misses). The 20 prefactors of desorption were 1.5 decades off, mostly too high, which only just passes, but is no better than guessing one value for all. The 16 free-energy barriers to a first reaction on metals were 26% off, mostly too low, which misses (rev-vdW-DF2 was 26% off, mostly too low, and misses). The 14 free-energy barriers to a layer's decomposition on metals were 51% off, mostly too high, which misses, and is no better than guessing one value for all (rev-vdW-DF2 was 50% off, and misses). The worst was four times too high, in a perfect layer that left its fragments no free site, and 3 more layers gave no value. The 10 chances that a precursor reacts at a collision were 4.2 decades off, too high in 8, which misses, and is no better than guessing one value for all (rev-vdW-DF2 was 4.0 decades off, too high in 8, and misses). About half of those references are our estimates from the dose that saturates a face, whereas the calculation is for its best site. The 12 chances that H₂ or CH₄ reacts at a collision with a metal were 1.6 decades off, too high in 12, which passes (rev-vdW-DF2 was 1.0 decades off, too high in 10, and passes). The 43 full layers' densities were 27% off, which misses. On metals the outcome was right for 42 of 43 molecules that react on heating, and 18 of 27 that leave whole, which misses. Another 5 of its slowest cases hadn't ended. No rate was checked for a precursor of Mo, Ru or Hf, on a native oxide, or for any precursor on a layer.", "The layer is one packing in a small periodic cell, on an ideal slab, and a missing molecule repeats in every cell. A real layer has a range of gaps, and boundaries and dirt, and can spread aside to make room. A co-reactant can also change it, as by hydrolysing a silane's remaining ligands. So these numbers don't say whether a real film grows. No barrier in a layer has been checked against a measurement.", "Forty cases on layers were searched again, from another seed and with twice the effort. In r²SCAN+rVV10, 76 bound states moved by 0.06 eV on average (5% of the binding), and three were lower by 0.2 to 0.9 eV. 126 reactions' tops moved by 0.15 eV (13% of their mean distance from the gas's level): 12 were lower by 0.2 to 1.3 eV, and 14 higher by 0.2 to 1.0. So the fastest rate at 250 °C moved over a hundredfold on 17 of 75 faces. Both searches share their potentials and their rules for sites, and can miss the same path.", "Outside the rates, energies are electronic ones, extrapolated to no smearing, with no zero-point, thermal or entropy terms and no spin–orbit coupling. They hold for this slab and coverage, and the slab's size wasn't varied for this case.", "These are calculated steps on ideal slabs, and no forecast of whether or where a film grows, even where the methods agree. A rule that we built on such steps called 22 of 50 published cases of selective deposition rightly (44%), where always saying “no selectivity” gets 25."], "doubts": ["This is one patch of 1.5 nm² of one glass, whose sites differ from each other and from other patches'. All of its W is W(VI), where a real native oxide has lower oxides and the metal beneath it, which can take or give electrons."], "on_the_full_layer": {"doubts": ["Some of these results are doubtful; see the notes after them."], "the_layer_alone": {"room_above_the_roomiest_site_Å": 3.1, "gap_eV": {"r²SCAN+rVV10": 2.68, "HSE06-D3(BJ)": 3.57}, "band_edges_from_the_vacuum_eV": {"r²SCAN+rVV10": {"highest_filled": -6.74, "lowest_empty": -4.07}, "HSE06-D3(BJ)": {"highest_filled": -7.41, "lowest_empty": -3.84}}, "dipole_e_Å": 1.42}, "binding": {"value": {"quantity": "adsorption energy of the whole precursor, which is negative where it binds", "eV": {"r²SCAN+rVV10": -0.48, "HSE06-D3(BJ)": -0.64, "optB88-vdW": -0.64, "rev-vdW-DF2": -0.44}, "agreement": "The slab's 4 methods with dispersion agree on the sign, and span 0.20 eV, or 42% of r²SCAN+rVV10's value."}, "held_by": "no bond or hydrogen bond, going by distances", "shortest_distances_Å": {"its Cl to an inhibitor's H": 2.7}, "height_of_its_Mo_above_the_undisturbed_layer's_highest_heavy_atom_Å": 1.4, "bader_charge_of_the_bound_molecule_e": -0.02, "notes": ["HSE06-D3(BJ)'s values are less sure, since the program warned of the bound precursor and the layer alone (dispersion reference change)."]}, "reactions": [{"sort": "exchange of its Cl with the face's O–H", "equation": "O–H* + MoCl₅ → O–MoCl₄* + HCl"}, {"sort": "scission of its Mo–Cl bond", "equation": "MoCl₅ → MoCl₄* + Cl*", "outcome": "DFT converged a saddle. On the way in between the inhibitors, the potential found no hump that lay above both its own top of the reaction and a level 1.1 eV under the gas.", "doubts": ["Some of these results are doubtful; see the notes after them."], "values": [{"quantity": "energy of the saddle, from the layer and the gas apart", "eV": {"r²SCAN+rVV10": 0.55, "HSE06-D3(BJ)": 0.4, "optB88-vdW": 0.47, "rev-vdW-DF2": 0.74}, "agreement": "The slab's 4 methods with dispersion agree on the sign, and span 0.34 eV, or 62% of r²SCAN+rVV10's value."}, {"quantity": "barrier, from the bound precursor to the saddle", "eV": {"r²SCAN+rVV10": 1.03, "HSE06-D3(BJ)": 1.03, "optB88-vdW": 1.12, "rev-vdW-DF2": 1.18}, "agreement": "The slab's 4 methods with dispersion span 0.15 eV, or 15% of r²SCAN+rVV10's value."}, {"quantity": "that top less the same reaction's on the clean face, each from its own reactants apart, in its own cell and at its own best site, which needn't be the same one", "eV": {"r²SCAN+rVV10": 1.29, "HSE06-D3(BJ)": 1.34, "optB88-vdW": 1.29, "rev-vdW-DF2": 1.29}, "agreement": "The slab's 4 methods with dispersion agree on the sign, and span 0.05 eV, or 4% of r²SCAN+rVV10's value."}, {"quantity": "reaction energy with all the products on the surface, from the layer and the gas apart", "eV": {"r²SCAN+rVV10": -0.3, "HSE06-D3(BJ)": -0.55, "optB88-vdW": -0.39, "rev-vdW-DF2": -0.14}, "agreement": "The slab's 4 methods with dispersion agree on the sign, and span 0.41 eV, or 137% of r²SCAN+rVV10's value."}], "notes": ["HSE06-D3(BJ)'s values are less sure, since the program warned of the reaction's top, the products on the surface and the layer alone (dispersion reference change)."], "states": [{"state": "the reaction's top", "energy_eV": 0.55, "lengths_Å": {"Mo154–O74": 2.83, "Cl156–W29": 4.34, "Mo154–Cl156": 2.28, "O74–W29": 1.72}, "height_of_its_Mo_above_the_undisturbed_layer's_highest_heavy_atom_Å": -0.5, "bonded_neighbours_Å": {"W29": "O74 1.72, O63 1.78, O18 1.80, O26 1.81", "O74": "W29 1.72", "Mo154": "Cl155 2.23, Cl158 2.24, Cl159 2.27, Cl156 2.28, Cl157 2.35", "Cl156": "Mo154 2.28"}, "bader_charges_e": {"W29": 2.98, "O74": -0.96, "Mo154": 2.1, "Cl156": -0.43}, "moments_muB": {"cell": 1.0, "Mo154": 0.81}, "gap_eV": {"r²SCAN+rVV10": 0.6, "HSE06-D3(BJ)": 1.75}, "dipole_e_Å": 1.06}, {"state": "the products on the surface", "energy_eV": -0.3, "lengths_Å": {"Mo154–O74": 1.66, "Cl156–W29": 2.28, "Mo154–Cl156": 3.97, "O74–W29": 4.2}, "height_of_its_Mo_above_the_undisturbed_layer's_highest_heavy_atom_Å": 0.1, "bonded_neighbours_Å": {"W29": "O63 1.73, O26 1.80, O18 1.80, Cl156 2.28, Cl155 2.53", "O74": "Mo154 1.66", "Mo154": "O74 1.66, Cl158 2.28, Cl159 2.29, Cl157 2.30, Cl155 2.67", "Cl156": "W29 2.28"}, "bader_charges_e": {"W29": 2.9, "O74": -0.76, "Mo154": 2.18, "Cl156": -0.49}, "moments_muB": {"cell": 1.0, "Mo154": 0.8}, "gap_eV": {"r²SCAN+rVV10": 1.03, "HSE06-D3(BJ)": 2.13}, "dipole_e_Å": 0.62}], "positions_Å": {"the reaction's top": "O18 -6.32 10.31 15.90; O26 -3.69 10.89 14.56; W29 -4.61 9.78 15.66; O63 -4.60 8.13 15.03; O74 -3.95 9.84 17.25; Mo154 -3.27 8.70 19.76; Cl155 -4.37 7.30 18.41; Cl156 -1.40 8.91 18.46; Cl157 -5.10 8.63 21.22; Cl158 -2.15 7.39 21.18; Cl159 -2.99 10.86 20.40"}, "notes_on_the_results": {"doubts": ["Its saddle wasn't followed down to the reactants and the products.", "The search drew one of the face's own O atoms 2.6 Å up in the products, and the energies include that. No barrier to that was calculated."]}}, {"sort": "an attack across the Si–O bond that anchors the inhibitor", "equation": "O–[C₃H₉Si]* + MoCl₅ → O–MoCl₄* + [C₃H₉Si]Cl"}], "rates": {"celsius": [250, 400, 550], "gas_pressure_Pa": 10, "log10_collisions_with_a_site_per_second": [4.1, 4.1, 4.0], "the_whole_molecule": {"vibrations": "estimated", "entropy_of_adsorption_J_per_mol_K_at_400_C_and_1_bar": -166, "desorption": {"log10_rate_constant_per_second": {"r²SCAN+rVV10": ["at once", "at once", "at once"], "rev-vdW-DF2": ["at once", "at once", "at once"], "optB88-vdW": [11.7, 12.8, "at once"], "HSE06-D3(BJ)": [11.8, 12.9, "at once"]}}, "log10_share_of_sites_taken_if_it_did_not_react": {"r²SCAN+rVV10": [-9.1, -9.9, -10.4], "rev-vdW-DF2": [-9.5, -10.3, -10.7], "optB88-vdW": [-7.6, -8.7, -9.4], "HSE06-D3(BJ)": [-7.6, -8.8, -9.5], "spread": [1.9, 1.6, 1.3]}}, "reactions": [{"equation": "O–H* + MoCl₅ → O–MoCl₄* + HCl"}, {"equation": "MoCl₅ → MoCl₄* + Cl*", "note": "By r²SCAN+rVV10 at 250 °C its product mostly falls back, so its rate rests on the assumed further step, and would be higher if that is quicker.", "vibrations": "calculated and estimated", "over_its_transition_state_from_the_bound_molecule": {"log10_prefactor_per_second_at_400_C": 11.1, "arrhenius_activation_energy_eV_at_400_C": {"r²SCAN+rVV10": 1.03, "rev-vdW-DF2": 1.18, "optB88-vdW": 1.12, "HSE06-D3(BJ)": 1.03}, "log10_rate_constant_per_second": {"r²SCAN+rVV10": [1.2, 3.4, 4.8], "rev-vdW-DF2": [-0.3, 2.3, 3.9], "optB88-vdW": [0.3, 2.7, 4.3], "HSE06-D3(BJ)": [1.1, 3.4, 4.8], "spread": [1.5, 1.1, 0.9]}}, "log10_reverse_rate_constant_per_second": {"r²SCAN+rVV10": [3.2, 5.1, 6.3], "rev-vdW-DF2": [2.9, 4.9, 6.2], "optB88-vdW": [3.0, 5.0, 6.2], "HSE06-D3(BJ)": [2.3, 4.4, 5.8], "spread": [0.9, 0.7, 0.5]}, "log10_rate_of_first_reaching_its_product_per_site_per_second": {"r²SCAN+rVV10": [-8.0, -6.6, -5.6], "rev-vdW-DF2": [-9.8, -8.0, -6.8], "optB88-vdW": [-7.2, -6.0, -5.2], "HSE06-D3(BJ)": [-6.5, -5.4, -4.7], "spread": [3.3, 2.6, 2.1]}, "log10_rate_per_site_per_second_if_it_were_the_only_reaction": {"r²SCAN+rVV10": [-11.2, -11.7, -12.0], "rev-vdW-DF2": [-12.7, -12.9, -13.0], "optB88-vdW": [-10.3, -11.0, -11.4], "HSE06-D3(BJ)": [-8.8, -9.8, -10.5], "spread": [3.9, 3.1, 2.5]}}, {"equation": "O–[C₃H₉Si]* + MoCl₅ → O–MoCl₄* + [C₃H₉Si]Cl, where the inhibitor's group is in square brackets", "vibrations": "estimated", "over_its_transition_state_from_the_bound_molecule": {"log10_prefactor_per_second_at_400_C": 11.1, "log10_rate_constant_per_second": {"r²SCAN+rVV10": [-11.4, -6.4, -3.2], "rev-vdW-DF2": [-9.9, -5.3, -2.3], "optB88-vdW": [-10.3, -5.5, -2.5], "HSE06-D3(BJ)": [-9.8, -5.1, -2.2], "spread": [1.6, 1.3, 1.0]}}, "log10_rate_per_site_per_second_if_it_were_the_only_reaction": {"r²SCAN+rVV10": [-20.6, -16.3, -13.6], "rev-vdW-DF2": [-19.5, -15.5, -13.0], "optB88-vdW": [-17.9, -14.3, -11.9], "HSE06-D3(BJ)": [-17.4, -13.9, -11.7], "spread": [3.2, 2.4, 1.9]}}]}, "notes_on_the_results": {"doubts": ["D3's coefficients for W switch near these structures, by a step of about 0.13 eV for each such atom, so HSE06-D3(BJ)'s values are less sure."]}}, "on_the_layer_with_one_molecule_missing": {"doubts": ["Some of these results are doubtful; see the notes after them."], "the_layer_alone": {"room_above_the_roomiest_site_Å": 4.2, "gap_eV": {"r²SCAN+rVV10": 2.61, "HSE06-D3(BJ)": 3.47}, "band_edges_from_the_vacuum_eV": {"r²SCAN+rVV10": {"highest_filled": -7.08, "lowest_empty": -4.47}, "HSE06-D3(BJ)": {"highest_filled": -7.72, "lowest_empty": -4.24}}, "dipole_e_Å": 1.09}, "binding": {"value": {"quantity": "adsorption energy of the whole precursor, which is negative where it binds", "eV": {"r²SCAN+rVV10": -0.89, "HSE06-D3(BJ)": -1.0, "optB88-vdW": -0.99, "rev-vdW-DF2": -0.71}, "agreement": "The slab's 4 methods with dispersion agree on the sign, and span 0.29 eV, or 33% of r²SCAN+rVV10's value."}, "held_by": "bonding of its Mo to the face's O", "shortest_distances_Å": {"its Mo to the face's O": 2.28}, "height_of_its_Mo_above_the_undisturbed_layer's_highest_heavy_atom_Å": 0.2, "bader_charge_of_the_bound_molecule_e": -0.07, "notes": ["HSE06-D3(BJ)'s values are less sure, since the program warned of the bound precursor and the layer alone (dispersion reference change)."]}, "reactions": [{"sort": "exchange of its Cl with the face's O–H", "equation": "O–H* + MoCl₅ → O–MoCl₄* + HCl"}, {"sort": "scission of its Mo–Cl bond", "equation": "MoCl₅ → MoCl₄* + Cl*"}, {"sort": "an attack across the Si–O bond that anchors the inhibitor", "equation": "O–[C₃H₉Si]* + MoCl₅ → O–MoCl₄* + [C₃H₉Si]Cl", "outcome": "DFT converged a saddle. On the way in between the inhibitors, the potential found no hump that lay above both its own top of the reaction and a level 1.1 eV under the gas.", "doubts": ["Some of these results are doubtful; see the notes after them."], "values": [{"quantity": "energy of the saddle, from the layer and the gas apart", "eV": {"r²SCAN+rVV10": 1.72, "HSE06-D3(BJ)": 2.21, "optB88-vdW": 1.64, "rev-vdW-DF2": 1.87}, "agreement": "The slab's 4 methods with dispersion agree on the sign, and span 0.57 eV, or 33% of r²SCAN+rVV10's value."}, {"quantity": "barrier, from the bound precursor to the saddle", "eV": {"r²SCAN+rVV10": 2.6, "HSE06-D3(BJ)": 3.22, "optB88-vdW": 2.64, "rev-vdW-DF2": 2.59}, "agreement": "The slab's 4 methods with dispersion span 0.63 eV, or 24% of r²SCAN+rVV10's value."}, {"quantity": "reaction energy with all the products on the surface, from the layer and the gas apart", "eV": {"r²SCAN+rVV10": 0.08, "HSE06-D3(BJ)": 0.21, "optB88-vdW": 0.01, "rev-vdW-DF2": 0.24}, "agreement": "The slab's 4 methods with dispersion agree on the sign, and span 0.23 eV, about a value near zero."}, {"quantity": "reaction energy with its last product in the gas, from the layer and the gas apart", "eV": {"r²SCAN+rVV10": 0.65, "HSE06-D3(BJ)": 0.94, "optB88-vdW": 0.78, "rev-vdW-DF2": 0.76}, "agreement": "The slab's 4 methods with dispersion agree on the sign, and span 0.29 eV, or 45% of r²SCAN+rVV10's value."}], "notes": ["HSE06-D3(BJ)'s values are less sure, since the program warned of the reaction's top, the products on the surface, the surface without what leaves and the layer alone (dispersion reference change)."], "states": [{"state": "the reaction's top", "energy_eV": 1.72, "lengths_Å": {"Si103–Cl143": 2.49, "Mo142–O56": 2.0, "Si103–O56": 2.21, "Mo142–Cl143": 2.44}, "height_of_its_Mo_above_the_undisturbed_layer's_highest_heavy_atom_Å": -1.4, "other_changes_among_the_surface's_own_bonds": "W53–O79 and O55–W73 formed", "bonded_neighbours_Å": {"O56": "Mo142 2.00, W73 2.05, Si103 2.21", "Si103": "C104 1.85, C108 1.85, C112 1.87, O56 2.21, Cl143 2.49", "Mo142": "O56 2.00, O55 2.01, Cl145 2.31, Cl147 2.34, Cl144 2.42, Cl143 2.44, Cl146 2.52", "Cl143": "Mo142 2.44, Si103 2.49"}, "bader_charges_e": {"O56": -1.14, "Si103": 2.87, "Mo142": 2.24, "Cl143": -0.55}, "moments_muB": {"cell": 1.0, "Mo142": 0.79}, "gap_eV": {"r²SCAN+rVV10": 0.67, "HSE06-D3(BJ)": 1.81}, "dipole_e_Å": 0.55}, {"state": "the products on the surface", "energy_eV": 0.08, "lengths_Å": {"Si103–Cl143": 2.09, "Mo142–O56": 1.74, "Si103–O56": 4.65, "Mo142–Cl143": 5.0}, "height_of_its_Mo_above_the_undisturbed_layer's_highest_heavy_atom_Å": -1.4, "other_changes_among_the_surface's_own_bonds": "W53–O79 and O55–W73 formed", "bonded_neighbours_Å": {"O56": "Mo142 1.74, W73 2.23", "Si103": "C104 1.86, C112 1.86, C108 1.86, Cl143 2.09", "Mo142": "O56 1.74, O55 2.09, Cl147 2.29, Cl145 2.31, Cl144 2.35, Cl146 2.56", "Cl143": "Si103 2.09"}, "bader_charges_e": {"O56": -0.89, "Si103": 2.95, "Mo142": 2.28, "Cl143": -0.8}, "moments_muB": {"cell": 1.0, "Mo142": 0.77}, "gap_eV": {"r²SCAN+rVV10": 0.66, "HSE06-D3(BJ)": 1.71}, "dipole_e_Å": 0.34}, {"state": "the surface without what leaves", "energy_eV": 0.65, "lengths_Å": {"Mo142–O56": 1.66}, "height_of_its_Mo_above_the_undisturbed_layer's_highest_heavy_atom_Å": -1.3, "other_changes_among_the_surface's_own_bonds": "W53–O79 and O55–W73 formed", "bonded_neighbours_Å": {"O56": "Mo142 1.66", "Mo142": "O56 1.66, O55 2.16, Cl147 2.28, Cl144 2.37, Cl145 2.37, Cl146 2.72"}, "bader_charges_e": {"O56": -0.73, "Mo142": 2.27}, "moments_muB": {"cell": 1.0, "Mo142": 0.79}, "gap_eV": {"r²SCAN+rVV10": 0.48, "HSE06-D3(BJ)": 1.5}, "dipole_e_Å": 0.22}], "notes_on_the_results": {"doubts": ["Its saddle wasn't followed down to the reactants and the products.", "Bonds that the equation doesn't show have changed in the surface without what leaves (O56–W73 and Mo142–Cl146 parted), and its energy includes that."]}}], "rates": {"celsius": [250, 400, 550], "gas_pressure_Pa": 10, "log10_collisions_with_a_site_per_second": [4.1, 4.1, 4.0], "the_whole_molecule": {"vibrations": "estimated", "entropy_of_adsorption_J_per_mol_K_at_400_C_and_1_bar": -180, "desorption": {"log10_prefactor_per_second_at_400_C": 17.3, "arrhenius_activation_energy_eV_at_400_C": {"r²SCAN+rVV10": 0.79, "rev-vdW-DF2": 0.61, "optB88-vdW": 0.89, "HSE06-D3(BJ)": 0.91}, "log10_rate_constant_per_second": {"r²SCAN+rVV10": [9.7, 11.4, 12.4], "rev-vdW-DF2": [11.3, 12.7, "at once"], "optB88-vdW": [8.7, 10.6, 11.8], "HSE06-D3(BJ)": [8.5, 10.5, 11.7], "spread": [2.8, 2.2, null]}}, "log10_share_of_sites_taken_if_it_did_not_react": {"r²SCAN+rVV10": [-5.5, -7.3, -8.4], "rev-vdW-DF2": [-7.2, -8.6, -9.5], "optB88-vdW": [-4.5, -6.5, -7.8], "HSE06-D3(BJ)": [-4.4, -6.4, -7.7], "spread": [2.8, 2.2, 1.8]}}, "reactions": [{"equation": "O–H* + MoCl₅ → O–MoCl₄* + HCl"}, {"equation": "MoCl₅ → MoCl₄* + Cl*"}, {"equation": "O–[C₃H₉Si]* + MoCl₅ → O–MoCl₄* + [C₃H₉Si]Cl, where the inhibitor's group is in square brackets", "vibrations": "estimated", "over_its_transition_state_from_the_bound_molecule": {"log10_prefactor_per_second_at_400_C": 13.2, "log10_rate_constant_per_second": {"r²SCAN+rVV10": [-12.4, -6.7, -3.1], "rev-vdW-DF2": [-12.3, -6.6, -3.0], "optB88-vdW": [-12.7, -7.0, -3.3], "HSE06-D3(BJ)": [-18.4, -11.3, -6.9], "spread": [6.1, 4.7, 3.9]}}, "log10_rate_per_site_per_second_if_it_were_the_only_reaction": {"r²SCAN+rVV10": [-17.9, -14.0, -11.5], "rev-vdW-DF2": [-19.4, -15.2, -12.4], "optB88-vdW": [-17.2, -13.5, -11.0], "HSE06-D3(BJ)": [-22.7, -17.7, -14.5], "spread": [5.5, 4.2, 3.5]}}]}, "notes_on_the_results": {"doubts": ["D3's coefficients for W switch near these structures, by a step of about 0.13 eV for each such atom, so HSE06-D3(BJ)'s values are less sure."]}}, "run_times": ["annealing of the layer with the learned potential PET-MAD and D3(BJ), 2 runs (141 to 153 atoms): 362 s each on 16 vCPUs (Intel Xeon).", "search for the precursor's poses on the layer with the learned potential PET-MAD and D3(BJ), 2 runs (147 to 159 atoms): 568 to 731 s each on 16 vCPUs (AMD EPYC, Intel Xeon).", "search for the precursor's reaction in the layer with the learned potential PET-MAD and D3(BJ), 6 runs (147 to 159 atoms): 1,900 to 3,324 s each on 16 vCPUs (AMD EPYC, Intel Xeon).", "r²SCAN+rVV10 relaxation of a molecule in the DFT code, with the learned potential PET-MAD choosing the steps, 4 runs (2 to 14 atoms): 15 to 104 s each on 8 vCPUs (AMD EPYC).", "r²SCAN+rVV10 single point of a molecule in the DFT code, with a search for lower electronic states, 4 runs (2 to 14 atoms): 16 to 66 s each on 8 vCPUs (AMD EPYC).", "r²SCAN+rVV10 relaxation, with the learned potential PET-MAD choosing the steps, 23 runs (133 to 159 atoms): 29 to 1,593 s each on 16 vCPUs (AMD EPYC, Intel Xeon).", "anneals by molecular dynamics, and relaxations with a learned potential, and not DFT, 10 runs (147 to 159 atoms): 63 to 219 s each on one shared H100.", "r²SCAN+rVV10 single point, with a search for lower electronic states, 20 runs (133 to 159 atoms): 114 to 1,025 s each on 16 vCPUs (AMD EPYC, Intel Xeon).", "r²SCAN+rVV10 search for a saddle in the DFT code, with the learned potential PET-MAD choosing the steps, 6 runs (147 to 159 atoms): 816 to 2,552 s each on 16 vCPUs (AMD EPYC, Intel Xeon).", "rev-vdW-DF2 single point, with a search for lower electronic states, 2 runs (141 to 153 atoms): 64 to 324 s each on 16 vCPUs (AMD EPYC, Intel Xeon).", "optB88-vdW single point, with a search for lower electronic states, 2 runs (141 to 153 atoms): 64 s each on 16 vCPUs (AMD EPYC).", "HSE06-D3(BJ) single point, with a search for lower electronic states, 2 runs (141 to 153 atoms): 21 to 22 s each on one H100.", "rev-vdW-DF2 single point of a molecule in the DFT code, with a search for lower electronic states, 4 runs (2 to 14 atoms): 15 to 35 s each on 8 vCPUs (AMD EPYC).", "optB88-vdW single point of a molecule in the DFT code, with a search for lower electronic states, 4 runs (2 to 14 atoms): 11 to 101 s each on 8 vCPUs (AMD EPYC, Intel Xeon).", "HSE06-D3(BJ) single point of a molecule in the DFT code, with a search for lower electronic states (6 atoms): 16 s on one H200.", "HSE06-D3(BJ) single point of a molecule in the DFT code, with a search for lower electronic states, 3 runs (2 to 14 atoms): 14 to 95 s each on 8 vCPUs (AMD EPYC, Intel Xeon).", "rev-vdW-DF2 single points on 9 structures in the DFT code, with a search for lower electronic states, 2 runs (147 to 159 atoms): 1,703 to 2,562 s each on 16 vCPUs (AMD EPYC).", "optB88-vdW single points on 9 structures in the DFT code, with a search for lower electronic states, 2 runs (147 to 159 atoms): 1,459 to 3,973 s each on 16 vCPUs (Intel Xeon).", "HSE06-D3(BJ) single points on 9 structures in the DFT code, with a search for lower electronic states, 2 runs (147 to 159 atoms): 6,274 to 6,302 s each on 16 vCPUs (AMD EPYC).", "r²SCAN+rVV10 force constants by finite differences in the DFT code, 2 runs (153 to 159 atoms): 193 to 2,979 s each on 16 vCPUs (Intel Xeon).", "r²SCAN+rVV10 force constants by finite differences in the DFT code (6 atoms): 446 s on 8 vCPUs (AMD EPYC)."]}